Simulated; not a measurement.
{"formula": "Li2Ca2IrO6", "space_group": "C2/m", "property": "relaxed structure and formation energy", "method": {"name": "r²SCAN", "program": "dft", "known_error": "On oxides and halides in our tests, it missed measured formation enthalpies by 0.07 eV per atom and volumes by 1% on average. Its competing phases and elements may have used any of our builds. Put on one zero, their energies agreed within 0.13 meV per atom in nine of ten, but about one magnetic run in fifty ended in another state."}, "notes": ["A learned potential took the relaxation's first steps, and DFT finished it. No distortion of lower symmetry was looked for, except any that an order of spins or orbitals brings, so the crystal may be unstable against one.", "The values with spin–orbit coupling rest on a further run, with no atom moved and the spins started along c. All the others leave it out.", "The hull is built from a list of measured and predicted phases of these elements, in the same method. Most of those were relaxed by a learned potential and then loosely by DFT, which in a few left the potential's cell as it was.", "In our tests the cohesive energies of 22 transition metals missed by 0.4 eV per atom on average, and a compound carries its elements' errors in proportion.", "A label such as O1 counts that element's sites, in the structure's order.", "The formation energy is relative to bcc Li, fcc Ca, fcc Ir and O₂ molecules.", "Our list of phases has no other structure of this formula, so none was compared.", "Its gap is called direct or indirect in the zone of the magnetic cell, which is twice as large as the crystal's primitive cell and folds its bands.", "With spin–orbit coupling a gap in r²SCAN is usually too narrow, so it needn't be nearer the real one than the gap without.", "The magnetic orders were compared without spin–orbit coupling, which is strong on Ir, and can change which is lowest.", "r²SCAN can choose the wrong magnetic order, or give one to a crystal that really has none."], "caution": "Some of these results are doubtful; see the notes after them.", "structure": {"cell": {"a": 5.706, "b": 9.864, "c": 5.129, "beta": 103.7}, "sites": [["Li", "4g", 0, 0.1229, 0], ["Ca", "4h", 0, 0.3374, 0.5], ["Ir", "2c", 0, 0, 0.5], ["O", "4i", 0.223, 0, 0.2684], ["O", "8j", 0.1822, 0.1446, 0.7167]], "relaxed_in": "r²SCAN", "before_relaxation": {"source": "a calculated one from the Alexandria database", "space_group": "C2/m", "cell": {"a": 5.757, "b": 9.975, "c": 5.217, "beta": 103.08}, "sites": [["Li", "4g", 0, 0.1227, 0], ["Ca", "4h", 0, 0.3371, 0.5], ["Ir", "2c", 0, 0, 0.5], ["O", "4i", 0.2263, 0, 0.2696], ["O", "8j", 0.181, 0.1453, 0.7151]]}}, "values": {"formation_energy_eV_per_atom": -2.047, "energy_above_hull_meV_per_atom": 89, "cohesive_energy_eV_per_atom": 4.91, "band_gap_eV": 1.07, "gap_is_direct": false, "least_direct_gap_eV": 1.11, "density_g_per_cm3": 4.53, "volume_Å3_per_atom": 12.75, "magnetic_order": "antiferromagnetic", "kind_of_order_is_decided_in_this_method": true, "net_moment_μB_per_formula_unit": 0.0, "formation_energy_with_spin_orbit_eV_per_atom": -2.054, "band_gap_with_spin_orbit_eV": 0.92, "dimensions_of_bonding": 3, "is_polar": false, "nearest_neighbours_Å": {"Ir–O": 1.94, "Li–O": 1.99, "Ca–O": 2.32}, "neighbours": {"Li": "4 O (2 at 1.99 and 2 at 2.04 Å) [LiO₄, with angles of 85, 102, 107 and 168°]", "Ca": "6 O (2 at 2.32, 2 at 2.35 and 2 at 2.36 Å) [CaO₆ octahedron, angles 70 to 102°]", "Ir": "6 O (2 at 1.94 and 4 at 1.95 Å) [IrO₆ octahedron, angles 86 to 94°]", "O1": "1 Ir at 1.94 Å, 2 Li at 2.04 Å and 2 Ca at 2.36 Å", "O2": "1 Ir at 1.95 Å, 1 Li at 1.99 Å and 2 Ca at 2.32 and 2.35 Å"}, "shortest_distances_of_other_pairs_Å": {"Li–Li": 2.43, "Li–Ir": 2.84, "Ca–Ca": 3.21, "Ca–Ir": 3.27, "Li–Ca": 3.32}, "lowest_mixture_of_other_formulas": [{"formula": "Ca3IrO6", "space_group": "R-3", "share_of_atoms": 0.455, "formation_energy_eV_per_atom": -2.364, "structure_is_from": "OQMD"}, {"formula": "Li4IrO5", "space_group": "P-1", "share_of_atoms": 0.455, "formation_energy_eV_per_atom": -1.69, "structure_is_by_analogy": true}, {"formula": "CaO", "space_group": "Fm-3m", "share_of_atoms": 0.091, "formation_energy_eV_per_atom": -3.219, "structure_is_from": "the Materials Project"}], "energy_above_that_mixture_meV_per_atom": 89}, "notes_on_the_results": {"notes": ["Through its 4 O, Li shares edges with 1 Li and 2 Ir, and corners with 8 Ca. Through its 6 O, Ca shares edges with 3 Ca and 3 Ir, and corners with 8 Li. Through its 6 O, Ir shares edges with 4 Li and 6 Ca.", "Without a U, the gap in r²SCAN of a compound with moments on an open d shell can be several times too narrow."]}, "run_times": {"relaxation_and_ground_state": ["The learned potential PET-MAD, first guess at the structure, which DFT may not use (11 atoms): 16 s on 4 vCPUs (AMD EPYC).", "r²SCAN single point, 6 runs (11 atoms): from 8 s (96 k-points, light settings) to 18 s (128 k-points, spin-polarised, light settings) on 4 vCPUs (Intel Xeon), summing to 78 s.", "r²SCAN single point, 7 runs (spin-polarised): from 6 s (11 atoms, 288 k-points) to 22 s (22 atoms, 64 k-points, light settings) on 16 vCPUs, summing to 92 s.", "r²SCAN relaxation (11 atoms, 150 k-points, spin-polarised, 5 steps): 14 s on 16 vCPUs (Intel Xeon).", "r²SCAN single point with band energies, 4 runs (22 atoms, spin-polarised): from 9 s (24 k-points, bands at 11 k-points) to 72 s (144 k-points, bands at 45 k-points) on 16 vCPUs (Intel Xeon), summing to 2.4 min.", "r²SCAN+SOC single point with band energies, 2 runs (22 atoms, 24 k-points): 24 s (bands at 11 k-points) and 33 s (with a search for the band edges over many further k-points) on 16 vCPUs (Intel Xeon).", "Together these used 87 vCPU-minutes."]}}